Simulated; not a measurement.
{"formula": "RbTe6", "space_group": "C2/c", "property": "relaxed structure and formation energy", "method": {"name": "r²SCAN+rVV10", "program": "dft", "known_error": "On compounds with a large volume per atom in our tests, it missed measured formation enthalpies by 0.06 eV per atom and volumes by 1.7% on average. Its competing phases and elements may have used one too. Put on one zero, their energies agreed within 0.13 meV per atom in nine of ten, but about one magnetic run in fifty ended in another state."}, "notes": ["A learned potential took the relaxation's first steps, and DFT finished it. No distortion of lower symmetry was looked for, except any that an order of spins or orbitals brings, so the crystal may be unstable against one.", "The values with spin–orbit coupling rest on a further run, with no atom moved. All the others leave it out.", "The hull is built from a list of measured and predicted phases of these elements, in the same method. Most of those were relaxed by a learned potential and then loosely by DFT, which in a few left the potential's cell as it was.", "The states at the Fermi level are averaged over about 0.1 eV.", "A label such as Te1 counts that element's sites, in the structure's order.", "The formation energy is relative to bcc Rb and trigonal Te.", "Our list of phases has no other structure of this formula, so none was compared."], "values": {"formation_energy_eV_per_atom": -0.313, "energy_above_hull_meV_per_atom": 8, "cohesive_energy_eV_per_atom": 2.58, "band_gap_eV": 0.0, "states_at_fermi_level_per_eV_per_atom": 0.13, "unenhanced_sommerfeld_coefficient_mJ_per_K2_per_mol_of_atoms": 0.31, "density_g_per_cm3": 5.64, "volume_Å3_per_atom": 35.79, "magnetic_order": "none", "formation_energy_with_spin_orbit_eV_per_atom": -0.313, "band_gap_with_spin_orbit_eV": 0.0, "states_at_fermi_level_with_spin_orbit_per_eV_per_atom": 0.14, "dimensions_of_bonding": 3, "is_polar": false, "nearest_neighbours_Å": {"Te–Te": 2.79, "Rb–Te": 3.69}, "neighbours": {"Rb": "12 Te at 3.69 to 4.05 Å [2 more Te at 4.76 Å]", "Te1": "2 Te at 2.79 and 2.82 Å (102° apart) and 2 Rb at 3.73 and 3.74 Å", "Te2": "3 Te (1 at 2.82, 1 at 3.16 and 1 at 3.17 Å) and 2 Rb at 3.72 and 4.05 Å", "Te3": "3 Te (1 at 2.79, 1 at 3.16 and 1 at 3.17 Å) and 2 Rb at 3.69 and 4.00 Å"}, "lowest_mixture_of_other_formulas": [{"formula": "Rb2Te5", "space_group": "C2/m", "share_of_atoms": 0.5, "formation_energy_eV_per_atom": -0.642, "structure_is_from": "the Materials Project"}, {"formula": "Te", "share_of_atoms": 0.5}], "energy_above_that_mixture_meV_per_atom": 8}, "structure": {"cell": {"a": 11.406, "b": 7.428, "c": 12.51, "beta": 109.02}, "sites": [["Rb", "4e", 0, 0.136, 0.25], ["Te", "8f", 0.0794, 0.1997, 0.5625], ["Te", "8f", 0.1858, 0.4539, 0.0969], ["Te", "8f", 0.2119, 0.4797, 0.8537]], "relaxed_in": "r²SCAN+rVV10", "before_relaxation": {"source": "a calculated one from the Materials Project", "space_group": "C2/c", "cell": {"a": 11.88, "b": 7.521, "c": 12.622, "beta": 110.2}, "sites": [["Rb", "4e", 0, 0.1312, 0.25], ["Te", "8f", 0.0842, 0.2025, 0.5633], ["Te", "8f", 0.1857, 0.4567, 0.0936], ["Te", "8f", 0.2148, 0.4854, 0.8525]]}}, "notes_on_the_results": {"notes": ["The relaxed crystal is itself among the listed phases, one from the Materials Project, and the Materials Project or the COD lists a sample in its space group.", "No moments survive from a start with parallel spins.", "Its electrons could fill whole bands, but these overlap the next by at least 1.60 eV."]}, "run_times": {"relaxation_and_ground_state": ["r²SCAN+rVV10 single point, 3 runs (14 atoms): from 8 s (72 k-points, light settings) to 11 s (72 k-points, spin-polarised, light settings) on 16 vCPUs (AMD EPYC), summing to 30 s.", "r²SCAN+rVV10 relaxation, 2 runs (14 atoms): 29 s (72 k-points, 10 steps) and 46 s (192 k-points, 8 steps) on 16 vCPUs (AMD EPYC).", "r²SCAN+rVV10 single point with band energies (14 atoms, 96 k-points, bands at 162 k-points): 29 s on 16 vCPUs (AMD EPYC).", "r²SCAN+rVV10 single point with density of states (14 atoms, 48 k-points, 384-point k-mesh for the density of states): 30 s on 16 vCPUs (Intel Xeon).", "r²SCAN+rVV10+SOC single point with density of states (14 atoms, 48 k-points, 384-point k-mesh for the density of states): 67 s on 16 vCPUs (AMD EPYC).", "Together these used 62 vCPU-minutes."]}}